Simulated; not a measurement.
{"formula": "Ca6Ag5Si", "space_group": "Cmmm", "property": "relaxed structure and formation energy", "method": {"name": "r²SCAN", "program": "dft", "known_error": "On alloys and other crystals with few anions or none in our tests, it missed measured formation enthalpies by 0.05 eV per atom and volumes by 1.5% on average. Its competing phases and elements may have used any of our builds. Put on one zero, their energies agreed within 0.13 meV per atom in nine of ten, but about one magnetic run in fifty ended in another state."}, "notes": ["A learned potential took the relaxation's first steps, and DFT finished it. No distortion of lower symmetry was looked for, except any that an order of spins or orbitals brings, so the crystal may be unstable against one.", "The hull is built from a list of measured and predicted phases of these elements, in the same method. Most of those were relaxed by a learned potential and then loosely by DFT, which in a few left the potential's cell as it was.", "In our tests the cohesive energies of 22 transition metals missed by 0.4 eV per atom on average, and a compound carries its elements' errors in proportion.", "The states at the Fermi level are averaged over about 0.1 eV.", "A label such as Ca1 counts that element's sites, in the structure's order.", "The formation energy is relative to fcc Ca, fcc Ag and diamond Si.", "Our list of phases has no other structure of this formula, so none was compared."], "values": {"formation_energy_eV_per_atom": -0.318, "energy_above_hull_meV_per_atom": 42, "cohesive_energy_eV_per_atom": 2.94, "band_gap_eV": 0.0, "states_at_fermi_level_per_eV_per_atom": 0.53, "unenhanced_sommerfeld_coefficient_mJ_per_K2_per_mol_of_atoms": 1.25, "density_g_per_cm3": 4.54, "volume_Å3_per_atom": 24.61, "magnetic_order": "none", "dimensions_of_bonding": 3, "is_polar": false, "nearest_neighbours_Å": {"Ca–Si": 3.11, "Ca–Ag": 3.14}, "neighbours": {"Ca1": "2 Si at 3.14 Å, 6 Ag (4 at 3.21 and 2 at 3.22 Å) and 5 Ca (4 at 3.58 and 1 at 3.62 Å)", "Ca2": "1 Si at 3.11 Å, 7 Ag at 3.14 to 3.24 Å and 6 Ca at 3.58 to 3.79 Å", "Ag1": "8 Ca (4 at 3.14 and 4 at 3.21 Å) and 4 Ag at 3.64 Å", "Ag2": "8 Ca (4 at 3.19, 2 at 3.22 and 2 at 3.24 Å) and 6 Ag (2 at 3.62, 2 at 3.64 and 2 at 3.74 Å)", "Ag3": "8 Ca (2 at 3.15, 4 at 3.16 and 2 at 3.21 Å), 4 Ag (2 at 3.52 and 2 at 3.74 Å) and 2 Si at 3.69 Å", "Si": "8 Ca (4 at 3.11 and 4 at 3.14 Å) [cube]"}, "lowest_mixture_of_other_formulas": [{"formula": "CaAg", "space_group": "Pnma", "share_of_atoms": 0.611, "formation_energy_eV_per_atom": -0.308, "structure_is_by_analogy": true}, {"formula": "Ca5Si3", "space_group": "I4/mcm", "share_of_atoms": 0.222, "formation_energy_eV_per_atom": -0.564, "structure_is_from": "the Materials Project"}, {"formula": "CaAg2", "space_group": "Imma", "share_of_atoms": 0.167, "formation_energy_eV_per_atom": -0.28, "structure_is_from": "the Materials Project"}], "energy_above_that_mixture_meV_per_atom": 42}, "structure": {"cell": {"a": 5.125, "b": 15.422, "c": 7.474}, "sites": [["Ca", "4k", 0, 0, 0.2581], ["Ca", "8n", 0, 0.3376, 0.2536], ["Ag", "2b", 0.5, 0, 0], ["Ag", "4i", 0, 0.1672, 0], ["Ag", "4j", 0, 0.1718, 0.5], ["Si", "2c", 0.5, 0, 0.5]], "relaxed_in": "r²SCAN", "before_relaxation": {"source": "a calculated one from the Alexandria database", "space_group": "P2/m", "cell": {"a": 5.157, "b": 7.498, "c": 8.165, "beta": 107.67}, "sites": [["Ca", "2i", 0, 0.2593, 0], ["Ca", "4o", 0.3406, 0.254, 0.6765], ["Ag", "1d", 0.5, 0, 0], ["Ag", "2m", 0.1642, 0, 0.3362], ["Ag", "2n", 0.1681, 0.5, 0.3447], ["Si", "1e", 0.5, 0.5, 0]]}}, "notes_on_the_results": {"notes": ["The crystal's relaxation began in space group P2/m with 12 atoms in the primitive cell, and ended within 0.03 Å of the higher symmetry of space group Cmmm.", "The CaAg in the mixture lies 2 meV per atom below a measured form, which is in space group Cmcm (COD 1509163).", "No lower state came from starting with parallel spins."]}, "run_times": {"relaxation_and_ground_state": ["The learned potential PET-MAD, first guess at the structure, which DFT may not use (12 atoms): 10 s on 4 vCPUs (Intel Xeon).", "r²SCAN single point, 2 runs (12 atoms): 15 s (120 k-points, light settings) and 24 s (36 k-points, spin-polarised) on 4 vCPUs (AMD EPYC).", "r²SCAN single point, 2 runs (12 atoms, 120 k-points, spin-polarised, light settings): 10 to 13 s each on 16 vCPUs (AMD EPYC).", "r²SCAN relaxation, 2 runs (12 atoms): 17 s (300 k-points, 4 steps) and 18 s (144 k-points, 6 steps) on 16 vCPUs (AMD EPYC).", "r²SCAN single point with band energies (12 atoms, 144 k-points, bands at 220 k-points): 18 s on 16 vCPUs (AMD EPYC).", "Together these used 24 vCPU-minutes."]}}